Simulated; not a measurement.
{"formula": "LiAgSO4", "space_group": "I-4", "property": "relaxed structure and formation energy", "method": {"name": "r²SCAN", "program": "dft", "known_error": "On oxides and halides in our tests, it missed measured formation enthalpies by 0.07 eV per atom and volumes by 1% on average. Its competing phases and elements may have used any of our builds. Put on one zero, their energies agreed within 0.13 meV per atom in nine of ten, but about one magnetic run in fifty ended in another state."}, "notes": ["A learned potential took the relaxation's first steps, and DFT finished it. No distortion of lower symmetry was looked for, except any that an order of spins or orbitals brings, so the crystal may be unstable against one.", "The hull is built from a list of measured and predicted phases of these elements, in the same method. Most of those were relaxed by a learned potential and then loosely by DFT, which in a few left the potential's cell as it was.", "In our tests the cohesive energies of 22 transition metals missed by 0.4 eV per atom on average, and a compound carries its elements' errors in proportion.", "The formation energy is relative to bcc Li, fcc Ag, orthorhombic S₈ and O₂ molecules.", "Our list of phases has no other structure of this formula, so none was compared.", "r²SCAN puts Cu's and Ag's filled d levels too high, so such a compound's gap is typically 0.8 to 1.5 eV too narrow, and can close."], "values": {"formation_energy_eV_per_atom": -1.494, "energy_above_hull_meV_per_atom": 20, "cohesive_energy_eV_per_atom": 4.18, "band_gap_eV": 3.28, "gap_is_direct": false, "least_direct_gap_eV": 3.78, "density_g_per_cm3": 3.6, "volume_Å3_per_atom": 13.91, "magnetic_order": "none", "dimensions_of_bonding": 3, "is_polar": false, "nearest_neighbours_Å": {"S–O": 1.48, "Li–O": 1.95, "Ag–O": 2.39}, "neighbours": {"Li": "4 O at 1.95 Å [LiO₄ tetrahedron, angles 106 to 116°]", "Ag": "4 O at 2.39 Å [AgO₄, with angles of 101 and 129°]", "S": "4 O at 1.48 Å", "O": "1 S at 1.48 Å, 1 Li at 1.95 Å and 1 Ag at 2.39 Å"}, "shortest_distances_of_other_pairs_Å": {"Li–Ag": 3.61}, "lowest_mixture_of_other_formulas": [{"formula": "Ag2SO4", "space_group": "Fddd", "share_of_atoms": 0.5, "formation_energy_eV_per_atom": -0.986, "structure_is_from": "the Materials Project"}, {"formula": "Li2SO4", "space_group": "P2_1/c", "share_of_atoms": 0.5, "formation_energy_eV_per_atom": -2.043, "structure_is_from": "the Materials Project"}], "energy_above_that_mixture_meV_per_atom": 20}, "structure": {"cell": {"a": 5.1, "c": 7.489}, "sites": [["Li", "2a", 0, 0, 0], ["Ag", "2b", 0, 0, 0.5], ["S", "2c", 0, 0.5, 0.25], ["O", "8g", 0.1286, 0.2982, 0.1373]], "relaxed_in": "r²SCAN", "before_relaxation": {"source": "a calculated one from the Alexandria database", "space_group": "I-4", "cell": {"a": 5.181, "c": 7.626}, "sites": [["Li", "2a", 0, 0, 0], ["Ag", "2b", 0, 0, 0.5], ["S", "2c", 0, 0.5, 0.25], ["O", "8g", 0.1295, 0.3009, 0.1385]]}}, "notes_on_the_results": {"notes": ["Through its 4 O, Li shares corners with 4 Ag and 4 S. Through its 4 O, Ag shares corners with 4 Li and 4 S. Through its 4 O, S shares corners with 4 Li and 4 Ag.", "No moments survive from a start with parallel spins.", "The band gap is indirect, from the zone-boundary point k = (0, 0, 1) to Γ. The least direct gap lies at Γ. Here k is in the reciprocal axes of the conventional cell."]}, "run_times": {"relaxation_and_ground_state": ["The learned potential PET-MAD, first guess at the structure, which DFT may not use (7 atoms): 9 s on 4 vCPUs (AMD EPYC).", "r²SCAN single point, 2 runs (7 atoms): 9 s (5×5×5 k-mesh, spin-polarised) and 13 s (400 k-points) on 4 vCPUs (Intel Xeon).", "r²SCAN relaxation (7 atoms, 5×5×5 k-mesh, 5 steps): 9 s on 4 vCPUs (Intel Xeon).", "r²SCAN single point with band energies, 2 runs (7 atoms, 5×5×5 k-mesh): 6 s (bands at 6 k-points) and 9 s (bands at 78 k-points) on 4 vCPUs (Intel Xeon).", "Together these used 3.7 vCPU-minutes."]}}